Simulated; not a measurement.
{"material": "amorphous In₅₄Zn₄₆ oxide", "family": "amorphous oxide semiconductors", "design": {"base": "Zn", "second": "In", "second_percent": 54, "third": null, "third_percent": 0, "fourth": null, "fourth_percent": 0}, "nominal_atomic_percent": {"In": 23.79, "O": 55.95, "Zn": 20.26}, "method": "One cell of this glass, which learned potentials quenched from the melt and DFT then relaxed. One cell's values scatter about the glass's. Springs kept the hot anions from pairing. So fast a quench leaves more disorder than a real glass has, and the composition may really crystallise or unmix. VASP then calculated the cells in r²SCAN+rVV10 at one k-point, without spin. A learned potential proposes how the ions follow a strain or a field, and directions in which it slides are pinned. That can leave one cell's modulus a fifth too high. The moduli are Voigt's averages, an upper bound. Neighbours are counted within 1.32 times the cation's usual distance to its three nearest anions, and their means are over the cations. The mean bond length averages each kind of bond's median. The formation energy is from the elements' crystals and molecules, with no correction. The electrons' responses are plain r²SCAN's. The spectrum is of independent electrons on a finer mesh, with the empty bands raised by HSE06's shift. Tauc's line is fitted where α is 30,000 to 200,000 per cm, and no gap is given where it ends well below the cells' lowest transitions. The index is at 633 nm, from ε∞ in a finite field, with that spectrum's dispersion.", "check_against_measurements": {"summary": "Against measurements on dense films and bulk glasses of oxides and oxynitrides, this method's mean error, and its root-mean-square error in a change, were: density 1% low and 5% (45 cases); Young's modulus 18% low and 21% (29 cases); index 1% high and 3% (34 cases); dielectric constant κ 3% low and 37% (76 cases); Tauc gap 13% low and 23% (31 cases, and 1 with no value). Over amorphous materials of all sorts, they were 1% high and 2% for 50 bond lengths, and 1% high and 13% for 53 coordination numbers. No formation energy or thermal conductivity was compared.", "properties": {"density": {"bar": "met", "least_change_taken_as_resolved": "12%"}, "Young's modulus": {"bar": "missed, with an error in a change of 21% (23% among films), against a bar of 11% and 64% for predicting no change", "least_change_taken_as_resolved": "26%"}, "refractive index": {"bar": "missed, with an error in a change of 4.1% among films, against a bar of 3.5% and 19% for predicting no change", "least_change_taken_as_resolved": "7%"}, "dielectric constant κ": {"bar": "missed, with an error in a change of 37% (45% among films), against a bar of 15% and 90% for predicting no change", "least_change_taken_as_resolved": "57%"}, "mean bond length": {"bar": "missed, with an error in a change of 2.7% among films, against a bar of 2% and 22% for predicting no change", "least_change_taken_as_resolved": "4%"}, "mean coordination number": {"bar": "missed, with an error in a change of 13% (15% among films), against a bar of 10% and 69% for predicting no change", "least_change_taken_as_resolved": "17%"}}}, "atoms_in_the_cell": {"In": 24, "O": 56, "Zn": 20}, "density_g_per_cm3": 6.46, "youngs_modulus_gpa": 100.204, "mean_coordination": 4.909, "mean_bond_length_angstrom": 2.095, "formation_energy_ev_per_atom": -1.668, "bulk_modulus_gpa": 99.852, "shear_modulus_gpa": 37.593, "failures": [], "structure_from_the_learned_potential": {"cubic_cell_side_angstrom": 10.871, "positions_angstrom": {"In": [[0.684, 5.004, 5.512], [9.247, 10.256, 4.309], [8.77, 5.122, 7.932], [9.285, 2.535, 5.804], [2.417, 7.493, 1.337], [5.775, 2.905, 7.779], [7.899, 8.254, 9.709], [2.79, 4.251, 10.715], [6.622, 5.309, 5.307], [10.32, 6.496, 0.332], [3.369, 6.79, 4.545], [5.336, 4.994, 2.097], [5.438, 2.381, 0.2], [7.89, 7.551, 2.379], [1.604, 1.545, 5.814], [3.281, 9.048, 7.002], [2.994, 1.506, 8.753], [5.317, 10.322, 9.692], [9.035, 7.76, 6.292], [7.852, 0.016, 1.22], [8.488, 2.136, 9.297], [7.48, 10.742, 7.311], [1.949, 9.948, 3.65], [0.22, 10.013, 8.524]], "O": [[8.502, 1.438, 4.199], [0.31, 0.484, 4.493], [1.368, 8.528, 7.604], [2.162, 3.065, 4.184], [4.676, 5.282, 4.058], [6.092, 6.914, 1.65], [1.204, 0.79, 7.799], [6.488, 9.225, 8.289], [8.021, 4.026, 6.262], [9.283, 0.824, 10.646], [9.625, 10.651, 2.289], [9.26, 9.059, 8.196], [0.346, 3.179, 6.566], [1.417, 5.973, 3.669], [9.947, 3.718, 9.281], [3.986, 0.842, 10.577], [0.944, 10.369, 10.562], [3.382, 2.295, 6.732], [10.264, 6.081, 6.782], [6.468, 1.386, 1.749], [3.998, 10.595, 8.112], [0.962, 5.007, 0.97], [6.864, 9.366, 2.948], [7.3, 3.859, 8.87], [6.194, 1.293, 6.519], [10.272, 3.812, 4.112], [1.086, 7.541, 10.523], [2.439, 0.466, 2.237], [1.53, 2.571, 10.047], [2.007, 5.064, 8.84], [7.838, 9.531, 5.669], [6.246, 6.887, 9.575], [6.505, 1.293, 9.385], [8.826, 6.233, 9.798], [2.547, 5.706, 6.106], [7.026, 4.142, 3.495], [6.688, 9.519, 0.172], [7.42, 6.608, 7.051], [9.521, 6.177, 2.324], [4.809, 2.11, 4.16], [4.29, 3.281, 9.327], [3.908, 8.879, 0.374], [3.703, 5.989, 0.657], [3.822, 7.267, 8.35], [7.571, 7.001, 4.423], [9.055, 1.209, 7.462], [0.893, 8.616, 2.323], [5.104, 4.542, 6.645], [6.571, 4.085, 0.699], [10.253, 8.467, 4.737], [2.962, 10.535, 5.396], [0.09, 2.557, 1.652], [9.112, 8.322, 0.676], [4.799, 8.02, 5.8], [3.909, 3.363, 1.468], [3.459, 8.306, 3.105]], "Zn": [[0.823, 3.513, 8.391], [5.327, 8.748, 1.788], [0.339, 1.235, 0.235], [3.361, 2.044, 2.829], [10.855, 7.23, 3.435], [3.619, 5.306, 7.682], [1.08, 4.07, 2.804], [3.881, 3.687, 5.133], [10.713, 3.683, 0.125], [8.8, 4.605, 3.22], [1.673, 6.995, 8.713], [6.333, 8.603, 4.721], [6.995, 5.293, 10.246], [4.52, 0.901, 5.687], [10.252, 1.649, 3.113], [4.52, 7.216, 10.244], [6.658, 2.167, 3.527], [10.634, 9.504, 0.996], [5.762, 7.429, 7.643], [2.762, 10.505, 0.555]]}}, "structure_relaxed_by_dft": {"cubic_cell_side_angstrom": 10.843, "positions_angstrom": {"In": [[0.696, 4.996, 5.491], [9.201, 10.23, 4.291], [8.741, 5.103, 7.918], [9.267, 2.523, 5.787], [2.402, 7.444, 1.341], [5.758, 2.902, 7.741], [7.863, 8.216, 9.681], [2.787, 4.239, 10.682], [6.616, 5.308, 5.291], [10.3, 6.508, 0.322], [3.369, 6.792, 4.524], [5.326, 4.968, 2.098], [5.431, 2.361, 0.196], [7.875, 7.543, 2.368], [1.608, 1.547, 5.797], [3.25, 9.016, 6.983], [2.992, 1.493, 8.737], [5.286, 10.264, 9.675], [9.028, 7.751, 6.283], [7.833, 0.001, 1.211], [8.47, 2.13, 9.283], [7.461, 10.709, 7.326], [1.901, 9.912, 3.649], [0.204, 10.008, 8.501]], "O": [[8.477, 1.442, 4.174], [0.289, 0.492, 4.502], [1.325, 8.521, 7.559], [2.164, 3.065, 4.19], [4.662, 5.269, 4.06], [6.072, 6.89, 1.683], [1.216, 0.788, 7.77], [6.456, 9.179, 8.268], [7.982, 3.997, 6.259], [9.273, 0.83, 10.632], [9.605, 10.621, 2.285], [9.22, 9.054, 8.184], [0.352, 3.175, 6.544], [1.45, 5.969, 3.625], [9.92, 3.708, 9.256], [3.979, 0.828, 10.557], [0.952, 10.345, 10.513], [3.392, 2.302, 6.728], [10.243, 6.065, 6.772], [6.444, 1.364, 1.745], [3.998, 10.57, 8.066], [0.97, 5.02, 0.948], [6.86, 9.357, 2.954], [7.273, 3.836, 8.856], [6.197, 1.288, 6.487], [10.25, 3.825, 4.108], [1.099, 7.531, 10.478], [2.38, 0.464, 2.235], [1.539, 2.561, 10.023], [2.006, 5.044, 8.811], [7.826, 9.509, 5.672], [6.215, 6.849, 9.55], [6.505, 1.244, 9.348], [8.803, 6.217, 9.774], [2.496, 5.806, 6.113], [6.998, 4.127, 3.495], [6.664, 9.471, 0.182], [7.412, 6.588, 7.03], [9.502, 6.162, 2.299], [4.793, 2.068, 4.148], [4.301, 3.266, 9.319], [3.887, 8.846, 0.36], [3.707, 5.964, 0.657], [3.794, 7.266, 8.312], [7.591, 6.989, 4.412], [9.049, 1.204, 7.451], [0.884, 8.581, 2.308], [5.092, 4.557, 6.627], [6.582, 4.045, 0.72], [10.256, 8.463, 4.732], [2.934, 10.5, 5.379], [0.1, 2.572, 1.65], [9.083, 8.317, 0.67], [4.787, 8.011, 5.775], [3.896, 3.35, 1.469], [3.459, 8.306, 3.083]], "Zn": [[0.823, 3.489, 8.368], [5.286, 8.719, 1.804], [0.371, 1.241, 0.239], [3.343, 2.025, 2.814], [10.82, 7.199, 3.435], [3.595, 5.301, 7.639], [1.09, 4.068, 2.787], [3.908, 3.657, 5.106], [10.666, 3.693, 0.133], [8.773, 4.603, 3.209], [1.632, 6.97, 8.654], [6.323, 8.595, 4.72], [6.961, 5.262, 10.229], [4.51, 0.863, 5.692], [10.226, 1.651, 3.096], [4.483, 7.198, 10.193], [6.648, 2.142, 3.531], [10.614, 9.498, 0.98], [5.74, 7.396, 7.606], [2.752, 10.465, 0.565]]}}, "run_times": ["melt and quench on the learned potential PET-MAD-S 1.6, 6 runs (100 to 102 atoms): 5,627 to 13,929 s each on 4 vCPUs (AMD EPYC, Intel Xeon).", "r²SCAN+rVV10 relaxation in VASP, 6 runs (100 to 102 atoms): 780 to 4,420 s each on 16 vCPUs (AMD EPYC, Intel Xeon).", "r²SCAN response to a field in VASP, 4 runs (100 to 102 atoms): 1,815 to 4,792 s each on 16 vCPUs (AMD EPYC, Intel Xeon).", "r²SCAN+rVV10 force constants in VASP, 4 runs (100 to 102 atoms): 1,551 to 2,079 s each on 16 vCPUs (AMD EPYC, Intel Xeon).", "r²SCAN+rVV10 elastic constants in VASP, 6 runs (100 to 102 atoms): 2,380 to 3,690 s each on 16 vCPUs (AMD EPYC, Intel Xeon).", "HSE06 levels in VASP, 4 runs (100 to 102 atoms): 286 to 624 s each on 16 vCPUs (AMD EPYC, Intel Xeon).", "r²SCAN optical spectrum in VASP, 4 runs (100 to 102 atoms): 1,448 to 2,830 s each on 16 vCPUs (AMD EPYC, Intel Xeon)."]}